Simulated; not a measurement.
{"formula": "Ti4CuZn", "space_group": "P4/mmm", "property": "Bader charges", "method": {"name": "r²SCAN, with Bader's analysis of the density", "program": "our DFT code", "known_error": "In our tests on over 100 crystals, our DFT code's and VASP's mean charges of an element differed by 0.01 e in the median, and by about 0.3 e at most, in perchlorates, where our DFT code's match a calculation with all the electrons."}, "notes": ["A Bader charge is not an oxidation state: in a salt it's usually smaller, and in an alloy it also counts how the atoms share the space.", "Our own script averages the atoms' charges, and gives any maximum of the density on a bond between two like atoms of a non-metal or metalloid to those atoms.", "Electrons between the atoms, as in an electride, count as an atom's unless the density has a maximum there."], "caution": "Some of these results are doubtful; see the notes after them.", "structure": {"cell": {"a": 2.949, "c": 10.789}, "sites": [["Ti", "2g", 0, 0, 0.3334], ["Ti", "2h", 0.5, 0.5, 0.1579], ["Cu", "1a", 0, 0, 0], ["Zn", "1d", 0.5, 0.5, 0.5]], "relaxed_in": "r²SCAN", "starting_structure": "a calculated one from the Open Quantum Materials Database"}, "values": {"mean_charges_e": {"Ti": null, "Cu": -1.22, "Zn": -1.11}, "mean_basin_volumes_Å3": {"Ti": 13.4, "Cu": 18.3, "Zn": 19.3}, "electrons_outside_the_atoms_per_formula_unit": null}, "ground_state": {"method": "r²SCAN", "program": "our DFT code", "energy_above_hull_meV_per_atom": 1, "magnetic_order": "none"}, "notes_on_the_results": {"notes": ["The density has maxima away from the nuclei, whose 0.58 electrons per formula unit belong to no atom.", "Some are so faint that a small change of the density could remove them. Ti has +0.73 e with them and about +0.58 without, so its charge is not settled.", "The basins leave out 3% of the cell, where the density is under 0.001 electrons per bohr³ or belongs to no atom."]}, "run_times": {"this_property": ["Our DFT code, r²SCAN single point with Bader charges (6 atoms, 972 k-points): 22 s on 4 vCPUs (AMD EPYC)."]}}